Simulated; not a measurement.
{"formula": "Ni6Pt12Cu", "space_group": "R-3", "property": "magnetic ground state among collinear orders", "method": {"name": "r²SCAN", "program": "dft", "known_error": "On metals of V to Ni other than oxides and halides in our tests, it told rightly whether a magnet has a net moment or is an antiferromagnet in 82 of 96, made strong magnets' net moments 14% too large on average, and gave moments to 13 of 22 that have no magnetic order. Its competing phases and elements may have used any of our builds. Put on one zero, their energies agreed within 0.13 meV per atom in nine of ten, but about one magnetic run in fifty ended in another state."}, "notes": ["The moments are spins alone, and a site's is that within a sphere whose radius is about 0.4 of its atom's shortest bond.", "A label such as Pt1 counts that element's sites, in the structure's order.", "The values with spin–orbit coupling rest on a further run, with no atom moved and the spins started along c. All the others leave it out.", "Moments that are too large can reverse the polarisation's sign, as they do in iron.", "In our tests r²SCAN made most magnetic metals' net moments too large, a few by over half. A weak moment can be several times too large, and even a large one may not be real."], "caution": "Some of these results are doubtful; see the notes after them.", "values": {"magnetic_order": "ferromagnetic", "kind_of_order_is_decided_in_this_method": true, "net_moment_μB_per_formula_unit": 8.76, "magnetisation_T": 0.39, "site_moments_μB": {"Ni": 1.0, "Pt1": 0.27, "Pt2": 0.28}, "spin_polarisation_at_fermi_level_percent": -39, "with_spin_orbit": {"sizes_of_spin_moments_μB": {"Ni": 0.96, "Pt": 0.26}, "net_spin_moment_μB_per_formula_unit": 8.39}, "without_it_on_the_same_k_points": {"sizes_of_spin_moments_μB": {"Ni": 1.0, "Pt": 0.27}, "net_spin_moment_μB_per_formula_unit": 8.71}, "list_of_orders": [{"order": "parallel spins", "energy_meV_per_magnetic_atom": 0}, {"order": "spins opposed in 1/9 of the Ni–Ni pairs at 2.69 Å and 1/3 at 3.83 Å", "energy_meV_per_magnetic_atom": 33}, {"order": "spins opposed in 2/9 of the Ni–Ni pairs at 2.69 Å and half at 3.83 Å", "energy_meV_per_magnetic_atom": 46}, {"order": "spins opposed in 2/9 of the Ni–Ni pairs at 2.69 Å and 1/3 at 3.83 Å", "energy_meV_per_magnetic_atom": 46}, {"order": "spins opposed in all of the Ni–Ni pairs at 2.69 Å and none at 3.83 Å", "energy_meV_per_magnetic_atom": 55}]}, "structure": {"cell": {"a": 11.723, "c": 6.638}, "sites": [["Ni", "18f", 0.0352, 0.2824, 0.3328], ["Pt", "18f", 0.0129, 0.141, 0.6656], ["Pt", "18f", 0.067, 0.5617, 0.6691], ["Cu", "3a", 0, 0, 0]], "relaxed_in": "r²SCAN", "starting_structure": "a calculated one from the Alexandria database"}, "ground_state": {"method": "r²SCAN", "program": "dft", "energy_above_hull_meV_per_atom": 44}, "notes_on_the_results": {"notes": ["By their coarse meshes of k-points, the list's energies can be several meV off.", "The polarisation is averaged over about 0.1 eV, and is negative since it favours the minority spin.", "This is the lowest state found from 11 collinear starts. The list's distances and energies, per Ni, are from rougher runs with fewer k-points, on the structure relaxed from parallel spins. With the two compared states relaxed and with the full k-points, the best other state lies 26 meV per Ni higher. The list leaves out further states, from +50 up."]}}